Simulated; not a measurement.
{"formula": "Rb2CeS2Cl2", "space_group": "I4/mmm", "property": "spin–orbit splittings at the band edges", "method": {"name": "r²SCAN with spin–orbit coupling", "program": "dft", "known_error": "In our tests on 11 semiconductors with no atom heavier than tellurium, r²SCAN's split-off energies were typically 5% under the measured ones (in Carrier and Wei, arXiv:cond-mat/0403409), while its gaps are usually too narrow, and its spin splittings have had only one test against measurement (Sakano et al., arXiv:1205.3005)."}, "notes": ["The bands, and so the gap, were made self-consistent with spin–orbit coupling, with no atom moved.", "The crystal has an inversion, which with time reversal keeps every level twofold, so no band's spins are split.", "Coordinates of k are in the reciprocal axes of the conventional cell."], "caution": "The crystal's structure or ground state is in some doubt; see the notes after the results.", "structure": {"cell": {"a": 5.284, "c": 16.506}, "sites": [["Rb", "4e", 0, 0, 0.3629], ["Ce", "2a", 0, 0, 0], ["S", "4c", 0, 0.5, 0], ["Cl", "4e", 0, 0, 0.1663]], "relaxed_in": "r²SCAN+rVV10", "starting_structure": "a calculated one from the Alexandria database"}, "values": {"r²SCAN_gap_without_the_coupling_eV": 0.71, "r²SCAN_gap_with_the_coupling_eV": 0.58, "valence_top_at": "zone-boundary point k = (0.5, 0.5, 0)", "conduction_bottom_at": "zone-boundary point k = (0.5, 0.5, 0)", "valence_spin_splitting_meV": 0, "valence_spin_splitting_coefficient_α_eV_Å": 0, "conduction_spin_splitting_meV": 0, "conduction_spin_splitting_coefficient_α_eV_Å": 0}, "ground_state": {"method": "r²SCAN+rVV10", "program": "dft", "energy_above_hull_meV_per_atom": 103, "magnetic_order": "none"}, "notes_on_the_results": {"notes": ["Without the coupling, neither edge is a threefold level that lies clear of the other bands, so no split-off energy is given.", "The remaining notes are on the crystal's structure and ground state.", "At its size, the gap in r²SCAN+rVV10 is typically 20 to 40% too narrow, by our tests, and can be under half the real one."]}, "run_times": {"this_property": ["r²SCAN single point, 2 runs (7 atoms): 6 s (36 k-points) and 16 s (147 k-points) on 4 vCPUs (Intel Xeon).", "r²SCAN single point with band energies, 2 runs (7 atoms, 100 k-points): 9 s (bands at 8 k-points) and 31 s (bands at 61 k-points) on 4 vCPUs (Intel Xeon).", "r²SCAN+SOC single point with band energies (7 atoms, 75 k-points, with a search for the band edges over many further k-points): 9 s on 16 vCPUs (Intel Xeon).", "Together these used 6.5 vCPU-minutes."]}}